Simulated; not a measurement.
{"formula": "C2H4AgN5O5", "space_group": "Cc", "property": "dielectric response", "method": {"name": "r²SCAN perturbation theory for the field, and r²SCAN+rVV10 finite displacements for the vibrations, at 0 K", "program": "dft", "known_error": "In our tests against measurements, in r²SCAN, electronic permittivities under 5, in transition metals' compounds, were typically 10% off (4 crystals), and static ones under 20 were 4% off (85, mostly measured at room temperature), but no tested crystal was molecular or hydrogen-bonded."}, "notes": ["Harmonic stretches of bonds to H lie several per cent above the real ones.", "Any group that turns in the real crystal, and would add to the static permittivity, is held here in one orientation.", "The indices and the reflectance, at normal incidence, hold well below the gap and above the vibrations, and the polarisability is by Clausius and Mossotti's relation. A single permittivity is a mean over directions, and the single index and the reflectance follow from the mean electronic permittivity. The principal indices are listed lowest first, and the birefringence is their spread.", "Tensors have x along a and y in the plane of a and b, and a Born tensor is that of the atom at its site's listed position, with a row for each direction of the field. An element's sites are numbered in the structure's order.", "The listed frequencies are harmonic, at Γ and transverse, with each degenerate set given once. Stability away from Γ wasn't calculated.", "The static permittivity is for a cell that keeps its shape, so it leaves out any part from a piezoelectric strain.", "The remaining notes are on the crystal's structure and ground state.", "r²SCAN+rVV10 puts Cu's and Ag's filled d levels too high, so such a compound's gap is typically 0.6 to 1.1 eV too narrow, and can close."], "values": {"static_permittivity": 5.55, "electronic_permittivity": 2.88, "ionic_permittivity": 2.68, "refractive_index": 1.7, "principal_refractive_indices": [1.628, 1.665, 1.791], "birefringence": 0.163, "reflectance_below_the_gap": 0.067, "electronic_polarisability_Å3_per_formula_unit": 15.1, "static_permittivity_tensor": [[5.75, 0, 0], [0, 5.15, 0], [0, 0, 5.77]], "electronic_permittivity_tensor": [[3.2, 0, -0.07], [0, 2.65, 0], [-0.07, 0, 2.78]], "born_charges_e": [{"site": "Ag", "mean": 1.2, "tensor": [[1.5, -0.18, -0.01], [-0.24, 1.16, 0], [-0.05, -0.13, 0.95]]}, {"site": "C1", "mean": 1.85, "tensor": [[1.73, 0.18, -0.46], [0.23, 1.13, -1.24], [-0.28, -0.91, 2.67]]}, {"site": "C2", "mean": 1.77, "tensor": [[2.23, 0.24, -0.9], [0.11, 0.97, -0.91], [-0.64, -0.77, 2.12]]}, {"site": "O1", "mean": -1.35, "tensor": [[-0.78, -0.18, 0.33], [-0.14, -1.21, 0.75], [0.31, 0.58, -2.06]]}, {"site": "O2", "mean": -1.04, "tensor": [[-1.77, 0.45, 0], [0.21, -0.87, -0.01], [-0.03, -0.01, -0.49]]}, {"site": "O3", "mean": -1.05, "tensor": [[-0.88, -0.13, -0.05], [-0.12, -1.77, -0.05], [-0.06, 0.03, -0.5]]}, {"site": "O4", "mean": -1.36, "tensor": [[-1.84, -0.29, 0.7], [-0.32, -0.74, 0.37], [0.71, 0.25, -1.51]]}, {"site": "O5", "mean": -1.13, "tensor": [[-1.86, -0.72, -0.02], [-0.66, -1.11, -0.14], [-0.14, -0.09, -0.44]]}, {"site": "N1", "mean": -0.74, "tensor": [[-1.18, 0.7, -0.44], [0.23, -0.5, 0.12], [-0.09, 0.2, -0.54]]}, {"site": "N2", "mean": -0.85, "tensor": [[-0.78, -0.36, 0.82], [-0.32, -0.54, 0.68], [0.56, 0.45, -1.23]]}, {"site": "N3", "mean": 1.9, "tensor": [[2.91, 0.1, -0.04], [0.22, 2.51, -0.03], [0.08, 0.07, 0.29]]}, {"site": "N4", "mean": -0.41, "tensor": [[-0.31, -0.12, 0.11], [-0.11, -0.45, 0.02], [0.14, -0.01, -0.47]]}, {"site": "N5", "mean": -0.79, "tensor": [[-1.28, 0.2, -0.29], [-0.38, -0.35, -0.11], [-0.78, 0.07, -0.74]]}, {"site": "H1", "mean": 0.59, "tensor": [[0.67, -0.18, 0.31], [-0.14, 0.43, 0.02], [0.23, 0.13, 0.68]]}, {"site": "H2", "mean": 0.4, "tensor": [[0.26, -0.01, -0.13], [0.11, 0.31, 0.06], [-0.05, 0.23, 0.63]]}, {"site": "H3", "mean": 0.41, "tensor": [[0.31, 0.06, 0.03], [-0.07, 0.62, 0.19], [-0.04, 0.05, 0.3]]}, {"site": "H4", "mean": 0.6, "tensor": [[1.06, 0.18, 0.03], [0.39, 0.4, -0.07], [0.14, -0.14, 0.35]]}], "infrared_active_frequencies_cm-1": [32, 37, 49, 58, 65, 68, 75, 95, 97, 107, 110, 118, 121, 128, 132, 140, 144, 156, 157, 169, 170, 189, 200, 206, 216, 219, 240, 248, 269, 272, 279, 366, 376, 386, 390, 419, 420, 564, 575, 588, 588, 631, 636, 656, 672, 702, 707, 716, 724, 743, 743, 747, 753, 761, 772, 793, 799, 800, 806, 807, 810, 1047, 1054, 1071, 1072, 1131, 1136, 1147, 1153, 1240, 1244, 1274, 1277, 1320, 1336, 1364, 1365, 1369, 1371, 1421, 1427, 1469, 1470, 1489, 1490, 1626, 1630, 1708, 1710, 1776, 1783, 3342, 3348, 3368, 3369, 3410, 3413, 3455, 3455], "permittivity_that_each_adds": [0.06, 0.27, 0.25, 0.22, 0.0, 0.05, 0.32, 0.23, 0.0, 0.05, 0.05, 0.0, 0.01, 0.0, 0.0, 0.01, 0.01, 0.01, 0.03, 0.01, 0.0, 0.02, 0.02, 0.14, 0.02, 0.02, 0.02, 0.1, 0.06, 0.05, 0.0, 0.04, 0.0, 0.0, 0.01, 0.02, 0.0, 0.04, 0.02, 0.01, 0.08, 0.0, 0.0, 0.01, 0.01, 0.01, 0.0, 0.0, 0.0, 0.0, 0.01, 0.01, 0.02, 0.03, 0.01, 0.0, 0.0, 0.01, 0.0, 0.02, 0.0, 0.02, 0.01, 0.0, 0.0, 0.0, 0.0, 0.0, 0.0, 0.01, 0.0, 0.0, 0.01, 0.01, 0.01, 0.0, 0.0, 0.02, 0.0, 0.01, 0.04, 0.0, 0.01, 0.01, 0.0, 0.0, 0.0, 0.07, 0.01, 0.0, 0.01, 0.0, 0.01, 0.0, 0.0, 0.01, 0.0, 0.0, 0.0], "other_optical_frequencies_cm-1": [], "highest_polar_longitudinal_frequency_cm-1": 3460}, "structure": {"cell": {"a": 9.92, "b": 12.401, "c": 5.358, "beta": 91.79}, "sites": [["Ag", "4a", -0.0053, 0.0867, -0.0057], ["C", "4a", 0.0799, 0.3245, 0.7015], ["C", "4a", 0.187, 0.3999, 0.3729], ["O", "4a", 0.0647, 0.2827, 0.9048], ["O", "4a", 0.101, 0.106, 0.506], ["O", "4a", 0.2229, 0.0389, 0.0064], ["O", "4a", 0.2763, 0.425, 0.2306], ["O", "4a", 0.3197, 0.1181, 0.5049], ["N", "4a", 0.051, 0.4166, 0.3408], ["N", "4a", 0.203, 0.3495, 0.6004], ["N", "4a", 0.215, 0.0631, 0.5066], ["N", "4a", 0.3277, 0.3315, 0.7167], ["N", "4a", 0.4849, 0.1423, 0.0272], ["H", "4a", 0.0094, 0.4049, 0.1661], ["H", "4a", 0.3234, 0.3582, 0.8969], ["H", "4a", 0.3456, 0.2505, 0.7129], ["H", "4a", 0.3961, 0.1085, 0.0815]], "relaxed_in": "r²SCAN+rVV10", "starting_structure": "a measured one from the Crystallography Open Database"}, "ground_state": {"method": "r²SCAN+rVV10", "program": "dft", "energy_above_hull_meV_per_atom": 408, "magnetic_order": "none"}, "notes_on_the_results": {"notes": ["Of the 2.68 that the ions add to the mean permittivity, 0.32 comes from the vibration at 75 cm⁻¹ (kinetic energy 56% O, 25% N and 14% Ag), 0.27 from that at 37 cm⁻¹ (76% Ag and 13% O) and 0.25 from that at 49 cm⁻¹ (56% Ag, 19% N and 16% O). The polar vibrations' mean frequency, weighted by what each adds and taken over inverse squares, is 74 cm⁻¹. That leaves out those under 37 cm⁻¹, which together add only 0.06.", "The lowest optical vibration's kinetic energy is 89% Ag, and the highest one's 91% H.", "The remaining notes are on the crystal's structure and ground state.", "Its volume ends 6% smaller than in the measured structure from which it began. The calculation leaves out thermal and zero-point expansion."]}, "run_times": {"this_property": ["r²SCAN+rVV10 finite-difference Γ-point phonons with their ground state (34 atoms, 30 k-points): 15 min on 16 vCPUs (Intel Xeon).", "r²SCAN DFPT permittivity and Born charges with their ground state (34 atoms, 30 k-points, further k-points of its own for the field's response): 42 s on 16 vCPUs (Intel Xeon).", "Together these used 4.3 vCPU-hours."]}}